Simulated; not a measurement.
{"formula": "YPd4Au3", "space_group": "Pmma", "property": "orbital make-up of the electronic states", "method": {"name": "r²SCAN, with Löwdin's projections of the states", "program": "our DFT code", "known_error": "In our tests on 61 crystals, our DFT code and VASP agreed within 0.05 eV on a centre and 1 point on a share nine times in ten, but another choice of orbitals often changes a share by 10 to 60% of itself, and typically moves a centre by 0.1 eV, or by 0.3 for an early metal's d and 0.7 for a metal's p."}, "notes": ["Our DFT code projects the states on free atoms' orbitals, made orthogonal by Löwdin's method, and our own script averages over energy, so counts and shares are approximate.", "A shell's centre is the mean energy of the middle 80% of its filled states, over all its element's atoms, and its marks are the means around their 10% and 90% points. Its count includes its share of the bonds, so a formally empty shell has one too.", "Energies are from the Fermi level, and states are counted down to −12 eV, or −17 for Y 4d. A shell may have gaps between its marks, so its centre is a mean and needn't be a level. Weight in a distant band can pull a mark far out, and the centre too.", "Densities of states are of both spins, and are converged to about 5%, except beside narrow peaks and in dips. Those at the Fermi level are averaged over about 0.1 eV, so beside a steep edge they take in its tail.", "The d shell of Y is wide enough to take in part of the neighbours' states, so its weight in the filled states and at the Fermi level can be too high.", "These states are calculated without spin–orbit coupling, which would split Au 5d."], "caution": "Some of these results are doubtful; see the notes after them.", "values": {"filled_shells": {"Y 4d": {"electrons_per_atom": 1.9, "centre_eV": -3.3, "lower_mark_eV": -5.7, "upper_mark_eV": -0.9}, "Pd 4d": {"electrons_per_atom": 9.4, "centre_eV": -2.53, "lower_mark_eV": -4.9, "upper_mark_eV": -1.1}, "Au 5d": {"electrons_per_atom": 9.7, "centre_eV": -4.33, "lower_mark_eV": -5.7, "upper_mark_eV": -1.8}}, "states_at_the_fermi_level_per_eV_per_atom": 0.31, "mean_states_per_eV_per_atom_in_ranges_from_the_fermi_level": {"−1.5 to 0 eV": 0.94, "−0.3 to 0 eV": 0.3, "0 to 0.3 eV": 0.3, "0 to 1.5 eV": 0.34}, "shares_at_the_fermi_level_percent": {"Pd 4d": 31, "Y 4d": 13, "Au 5d": 11, "the rest": 45}, "states_at_the_fermi_level_per_eV_per_atom_of_its_element": {"Y 4d": 0.32, "Pd 4d": 0.19, "Au 5d": 0.089}}, "structure": {"cell": {"a": 9.305, "b": 6.015, "c": 4.89}, "sites": [["Y", "2a", 0, 0, 0], ["Pd", "4h", 0, 0.2557, 0.5], ["Pd", "4k", 0.25, 0.2614, 0.1408], ["Au", "2b", 0, 0.5, 0], ["Au", "2e", 0.25, 0, 0.6053], ["Au", "2f", 0.25, 0.5, 0.6449]], "relaxed_in": "r²SCAN", "starting_structure": "a calculated one from the Alexandria database"}, "ground_state": {"method": "r²SCAN", "program": "our DFT code", "energy_above_hull_meV_per_atom": 24, "magnetic_order": "none"}, "notes_on_the_results": {"notes": ["Within 1.5 eV of the Fermi level the density of states, per eV and atom and averaged over about 0.1 eV, is highest (2.00) at the lower end of that range. Within 1.5 eV of the Fermi level it is lowest (0.29) at +0.45 eV.", "The rest of the states lies in shells that aren't named, such as most elements' outer s, or in no orbital, as between the atoms. At the Fermi level it is so large that the named shells are a poor description. Most metals' empty p shells aren't projected on, so their neighbours' counts and shares take in part of that weight."]}, "run_times": {"this_property": ["Our DFT code, r²SCAN single point with density of states (16 atoms, 168 k-points, 1,078-point k-mesh for the density of states): 40 s on 16 vCPUs (AMD EPYC)."]}}